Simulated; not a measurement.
{"formula": "Li2VO2(PO4)", "space_group": "Pna2_1", "property": "refractive index and optical absorption", "method": {"name": "r²SCAN by independent particles, moved to HSE06's gap, without excitons, local fields, phonons or spin–orbit coupling", "program": "dft", "known_error": "In our tests on 54 crystals with direct gaps over 1.2 eV, it missed the refractive index measured below the gap by 3% on average, while Abbe numbers were about a quarter too high, and absorption near the edge was often only half the measured."}, "notes": ["The onsets share the error of HSE06's gap. In our tests on 35 oxides of early transition metals to which it gave over 4 eV, HSE06's gap was always wider than the measured one, mostly an edge of absorption, by 1.0 eV on average.", "Coordinates of k are in the reciprocal axes of the conventional cell.", "The remaining notes are on the crystal's structure and ground state.", "In a chromate or an alkali metal's vanadate, the gap in r²SCAN can be too wide, as four were by 15 to 23% in our tests."], "values": {"refractive_index_at_long_wavelengths": 1.87, "electronic_permittivity": 3.51, "refractive_index_at_589_nm": 1.91, "refractive_index_at_589_nm_by_polarisation": {"along a": 1.89, "along b": 1.96, "along c": 1.89}, "birefringence_at_long_wavelengths": 0.064, "birefringence_at_589_nm": 0.071, "abbe_number": 30, "onset_of_direct_absorption_at_1_per_μm_eV": 4.97, "onset_above_band_gap_eV": 0.1, "onset_of_direct_absorption_at_10_per_μm_eV": 5.19, "direct_absorption_at_589_nm_per_μm": 0, "efficiency_of_an_ideal_solar_cell_0.5_μm_thick_by_direct_absorption_percent": 0.0}, "structure": {"cell": {"a": 10.295, "b": 4.63, "c": 8.52}, "sites": [["Li", "4a", 0.0885, 0.0262, 0], ["Li", "4a", 0.1317, 0.5343, 0.2976], ["V", "4a", 0.1094, 0.481, 0.6792], ["P", "4a", 0.2181, 0.0827, 0.4809], ["O", "4a", 0.0121, 0.2992, 0.1501], ["O", "4a", 0.0489, 0.2564, 0.8064], ["O", "4a", 0.0817, 0.232, 0.4894], ["O", "4a", 0.2125, 0.7361, 0.1182], ["O", "4a", 0.215, 0.757, 0.49], ["O", "4a", 0.221, 0.6876, 0.8236]], "relaxed_in": "r²SCAN", "starting_structure": "a calculated one from the Materials Project"}, "ground_state": {"method": "r²SCAN", "program": "dft", "energy_above_hull_meV_per_atom": 4, "magnetic_order": "none"}, "notes_on_the_results": {"notes": ["Every transition is moved up by 1.34 eV, which makes the least direct gap 4.93 eV, as in HSE06. The band gap in HSE06 is 4.88 eV, and without phonons nothing is absorbed between the two.", "The transition across r²SCAN's least direct gap, at a point near k = (0.44, 0.48, 0.22), is forbidden or nearly so: its Kane energy 2|p|²/m is under 0.01 eV. The first transition at that point whose mean Kane energy is 1 eV or more lies 0.75 eV higher.", "The polarisations' onsets lie close together: their spread, from where one reaches 1 per μm to where all do, is 0.01 eV.", "Up to 12 eV, the mean ε₂, smoothed, has peaks of 5.1 at 5.7 eV, 3.1 at 8.3 eV and 2.5 at 9.9 eV."]}, "run_times": {"this_property": ["HSE06 single point with band energies (40 atoms, 16 k-points, bands at 7 k-points): 88 s on 16 vCPUs (AMD EPYC).", "r²SCAN single point with independent-particle optics, 2 runs (40 atoms, 54 k-points): 39 s (1 k-point for the optics, 81 empty bands) and 4.8 min (118 empty bands) on 16 vCPUs (AMD EPYC).", "Together these used 1.8 vCPU-hours."]}}